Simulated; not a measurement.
{"formula": "Ag3Fe(AsO4)2", "space_group": "C2/m", "property": "magnetocrystalline anisotropy and orbital moments", "method": {"name": "r²SCAN with spin–orbit coupling, in the projected form, by second variation", "program": "dft", "known_error": "On insulators with first-row d³ or high-spin d⁵ ions in our tests, it missed the measured anisotropy by up to 0.35 meV per magnetic atom. On eight of those in the DFT code, second variation missed by up to 0.13 meV, which was half of that crystal's measured value, and gave the wrong sign for one with a tiny anisotropy. r²SCAN has no unique form for spins that can tilt. On 60 random magnets with small cells, in the DFT code but with older PAW data and coarser k-meshes, the spin–orbit part in its multicollinear form, which we trust less, differed from the projected form's by a median of 21%, and had the other sign for 6. In the projected form, second variation came within 10% of self-consistent runs for 56 of the 58 of those that had both."}, "notes": ["These values belong to the calculated collinear order, which may well not be the real one, and another order would have others.", "In the calculated order, spins are opposed in half of the Fe–Fe pairs at 5.22 Å and in all at 5.58 Å. The real crystal's pattern can be another.", "The anisotropy is for 0 K, and includes the dipolar energy. We haven't tested the orbital moments against measurements.", "An element's sites are numbered as they come in the structure.", "The remaining notes are on the crystal's structure and ground state.", "In our tests on oxides, the gap in r²SCAN with a U missed measured ones by 0.5 eV on average, and was about as often too wide as too narrow.", "r²SCAN+U can choose the wrong magnetic order, or give one to a crystal that really has none."], "caution": "Some of these results are doubtful; see the notes after them.", "values": {"anisotropy_constant_MJ_per_m3": 0.042, "anisotropy_energy_meV_per_magnetic_atom": 0.047, "easy_axis": "[−0.08 0.01 1]", "hard_axis": "[0.19 1 0.04]", "direction_is_clear_of_the_known_error": false, "orbital_moments_μB": {"spins along [−0.08 0.01 1]": {"Fe": 0.017}, "spins along [1 −0.48 0.20]": {"Fe": 0.017}}}, "structure": {"cell": {"a": 8.837, "b": 5.576, "c": 7.3, "beta": 93.97}, "sites": [["Ag", "2a", 0, 0, 0], ["Ag", "4i", 0.3271, 0, 0.8154], ["Fe", "2c", 0, 0, 0.5], ["As", "4i", 0.3421, 0, 0.3039], ["O", "4i", 0.227, 0, 0.478], ["O", "4i", 0.2414, 0, 0.0998], ["O", "8j", 0.0386, 0.2581, 0.6934]], "relaxed_in": "r²SCAN+U (U = 2.5 eV on Fe)", "starting_structure": "a calculated one, made by putting other elements into a structure from the Materials Project or the Crystallography Open Database and relaxing it with the learned potential PET-OMat"}, "ground_state": {"method": "r²SCAN+U", "program": "dft", "energy_above_hull_meV_per_atom": 6, "magnetic_order": "antiferromagnetic"}, "notes_on_the_results": {"notes": ["Spin–orbit coupling is added to the collinear state by second variation. In r²SCAN the spin moments within atomic spheres are Fe ±3.97, O1 ±0.08, O3 ±0.07 μB. This calculation leaves out the U, so its moments and gap differ from the ground state's. Without spin–orbit coupling, and on a rough k-mesh, the gap is about 1.1 eV.", "The easiest direction comes out as [−0.08 0.01 1]. Spins along [1 −0.48 0.20] cost 0.047 meV per magnetic atom more, and along [0.19 1 0.04], the hardest, 0.138. The barrier between the first two is K = 0.042 MJ/m³. K is less than semilocal functionals usually miss by in an insulator, so which direction is easier isn't settled. The order has less symmetry than the crystal, and this is for the domain whose spins are reversed by the shortest step along [110] and kept by that along [1 −1 0].", "In meV per magnetic atom, the energy along [1 −0.48 0.20] less that along [−0.08 0.01 1] is made of +0.055 from spin–orbit coupling in second variation and −0.009 from the dipolar fields between the atoms (without a sample's shape). Half the change in each element's spin–orbit energy is Ag +0.002, Fe +0.027, As +0.011, O +0.013. That splits what two elements cause together equally between them, and would add up to the first part if second order were exact.", "Orbital moments are means over a site's atoms, projected on orthogonalised (Löwdin) atomic orbitals, in second variation, and positive where parallel to the atom's spin.", "The dipolar part is summed over the spin density of the run without spin–orbit coupling. It leaves out each atom's field on itself, taking an atom to be all the points that lie nearest to it. With touching spheres as the atoms, it would be −0.005 meV per magnetic atom, in place of −0.009.", "In its projected form, r²SCAN sees the spin density only along the direction that is being tested, so a tilt of the spins away from that direction has no exchange field.", "The finest k-mesh has 240 points, with a smearing of 0.05 eV. The directions are compared by their free energies at that smearing. The PAW data and the cutoff, of 594 eV, are the defaults of the DFT code."]}, "run_times": {"this_property": ["r²SCAN single point (28 atoms, 30 k-points, spin-polarised): 23 s on 8 vCPUs (Intel Xeon).", "NumPy and SciPy, dipolar sum over the spin density: 15 s on 8 vCPUs (Intel Xeon).", "r²SCAN single point with force-theorem magnetic anisotropy, continued from the converged state, 2 runs (28 atoms, 30 k-points, spin-polarised): 1.9 min and 7.7 min (240-point k-mesh for the non-self-consistent bands) on 8 vCPUs (Intel Xeon).", "Together these used 82 vCPU-minutes."]}}